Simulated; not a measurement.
{"material": "amorphous Y₆₀Sr₄₀ oxynitride with 8% N", "family": "amorphous high-κ oxides", "design": {"base": "Y", "second": "Sr", "second_percent": 40, "third": null, "third_percent": 0, "fourth": null, "fourth_percent": 0, "nitrogen": 8}, "nominal_atomic_percent": {"N": 4.44, "O": 51.11, "Sr": 17.78, "Y": 26.67}, "method": "One cell of this glass, which learned potentials quenched from the melt and DFT then relaxed. One cell's values scatter about the glass's. Springs kept the hot anions from pairing. So fast a quench leaves more disorder than a real glass has, and the composition may really crystallise or unmix. VASP then calculated the cells in r²SCAN+rVV10 at one k-point, without spin. A cell counts as relaxed if no force is over 0.15 eV/Å. A learned potential proposes how the ions follow a strain or a field, and directions in which it slides are pinned. That can leave one cell's modulus a fifth too high. The moduli are Voigt's averages, an upper bound. Neighbours are counted within 1.32 times the cation's usual distance to its three nearest anions, and their means are over the cations. The mean bond length averages each kind of bond's median. The formation energy is from the elements' crystals and molecules, whose runs had their own cutoff and k-meshes, with no correction. The electrons' responses are plain r²SCAN's. The spectrum is of independent electrons on a finer mesh, with the empty bands raised by HSE06's shift. Tauc's line is fitted where α is 30,000 to 200,000 per cm, and no gap is given where it ends well below the cells' lowest transitions. The index is at 633 nm, from ε∞ in a finite field, with that spectrum's dispersion.", "check_against_measurements": {"summary": "Against measurements on dense films and bulk glasses of oxides and oxynitrides, this method's mean error, and its root-mean-square error in a change, were: density 1% low and 5% (45 cases); Young's modulus 18% low and 21% (29 cases); index 1% high and 3% (34 cases); dielectric constant κ 3% low and 37% (76 cases); Tauc gap 13% low and 23% (31 cases, and 1 with no value). Over amorphous materials of all sorts, they were 1% high and 2% for 50 bond lengths, and 1% high and 13% for 53 coordination numbers. No formation energy or thermal conductivity was compared.", "properties": {"density": {"bar": "met", "least_change_taken_as_resolved": "12%"}, "Young's modulus": {"bar": "missed, with an error in a change of 21% (23% among films), against a bar of 11% and 64% for predicting no change", "least_change_taken_as_resolved": "26%"}, "refractive index": {"bar": "missed, with an error in a change of 4.1% among films, against a bar of 3.5% and 19% for predicting no change", "least_change_taken_as_resolved": "7%"}, "dielectric constant κ": {"bar": "missed, with an error in a change of 37% (45% among films), against a bar of 15% and 90% for predicting no change", "least_change_taken_as_resolved": "57%"}, "Tauc gap": {"bar": "missed, with an error in a change of 23%, against a bar of 9% and 39% for predicting no change", "least_change_taken_as_resolved": "26%"}, "mean bond length": {"bar": "missed, with an error in a change of 2.7% among films, against a bar of 2% and 22% for predicting no change", "least_change_taken_as_resolved": "4%"}, "mean coordination number": {"bar": "missed, with an error in a change of 13% (15% among films), against a bar of 10% and 69% for predicting no change", "least_change_taken_as_resolved": "17%"}}}, "atoms_in_the_cell": {"N": 4, "O": 50, "Sr": 17, "Y": 26}, "density_g_per_cm3": 4.815, "youngs_modulus_gpa": 74.958, "mean_coordination": 5.628, "mean_bond_length_angstrom": 2.38, "formation_energy_ev_per_atom": -3.288, "bulk_modulus_gpa": 66.241, "shear_modulus_gpa": 28.579, "failures": [], "structure_from_the_learned_potential": {"cubic_cell_side_angstrom": 11.761, "positions_angstrom": {"N": [[3.836, 8.993, 4.71], [9.866, 5.87, 6.824], [1.096, 7.719, 1.613], [9.492, 3.424, 9.394]], "O": [[3.486, 2.048, 10.975], [7.291, 1.23, 8.258], [1.249, 7.12, 5.756], [6.47, 3.848, 3.911], [1.562, 10.985, 10.772], [7.946, 11.257, 6.023], [11.172, 0.893, 5.432], [6.693, 6.528, 9.9], [4.047, 5.887, 5.072], [6.338, 1.899, 1.188], [4.699, 11.573, 7.296], [4.752, 1.465, 4.411], [0.3, 8.623, 9.349], [10.291, 9.197, 6.351], [3.694, 6.324, 8.04], [3.624, 3.894, 2.115], [9.99, 10.651, 3.342], [0.96, 1.737, 2.435], [3.696, 3.409, 8.125], [3.944, 7.104, 2.212], [9.065, 4.42, 0.715], [7.839, 11.347, 0.679], [0.795, 2.722, 11.142], [0.649, 3.403, 8.241], [2.218, 0.095, 4.95], [8.952, 10.286, 8.893], [6.728, 7.081, 3.668], [8.65, 2.657, 5.684], [2.251, 3.186, 5.168], [9.586, 6.367, 9.946], [3.471, 11.373, 1.278], [6.522, 8.672, 7.015], [6.358, 5.044, 1.187], [10.394, 0.754, 11.22], [6.372, 3.436, 10.156], [11.524, 0.158, 8.339], [3.104, 8.97, 7.822], [0.456, 10.855, 1.57], [0.739, 9.329, 4.108], [9.416, 4.487, 3.465], [5.937, 9.163, 0.984], [3.222, 8.392, 10.922], [9.816, 7.634, 3.62], [9.383, 1.789, 2.628], [10.114, 9.369, 0.242], [3.877, 5.049, 10.854], [6.063, 10.759, 3.474], [1.038, 5.715, 10.017], [6.531, 4.522, 7.214], [6.023, 11.096, 10.061]], "Sr": [[3.725, 10.453, 9.565], [5.182, 7.124, 11.693], [8.249, 9.372, 4.577], [4.996, 1.592, 9.021], [7.847, 1.232, 10.646], [1.429, 1.562, 6.736], [7.912, 5.307, 5.275], [7.205, 1.076, 4.377], [11.271, 7.303, 11.221], [8.548, 7.722, 8.167], [10.965, 3.085, 1.127], [2.325, 5.738, 0.89], [1.281, 9.586, 6.486], [4.825, 3.441, 5.844], [7.726, 9.483, 11.051], [2.169, 5.08, 6.544], [8.519, 6.396, 2.144]], "Y": [[4.954, 3.395, 0.279], [1.85, 0.92, 0.358], [10.874, 7.285, 5.495], [0.421, 11.549, 3.716], [2.244, 7.497, 9.242], [11.14, 8.904, 2.406], [5.078, 5.384, 3.16], [10.286, 2.754, 4.452], [8.08, 3.079, 7.705], [9.922, 11.258, 6.875], [4.537, 7.811, 6.531], [5.737, 11.423, 1.326], [2.902, 2.209, 3.461], [8.111, 4.895, 10.63], [2.278, 3.768, 9.824], [4.284, 11.203, 5.157], [6.776, 10.817, 7.858], [11.187, 10.465, 10.079], [11.173, 2.005, 9.57], [7.731, 3.373, 2.169], [10.86, 5.108, 8.644], [9.788, 11.569, 1.395], [2.29, 7.686, 3.846], [5.26, 5.104, 8.922], [5.37, 8.656, 3.06], [2.199, 9.556, 0.749]]}}, "structure_relaxed_by_dft": {"cubic_cell_side_angstrom": 11.711, "positions_angstrom": {"N": [[3.83, 8.967, 4.678], [9.866, 5.905, 6.793], [1.041, 7.613, 1.645], [9.459, 3.408, 9.342]], "O": [[3.475, 1.998, 10.907], [7.297, 1.207, 8.209], [1.311, 7.159, 5.918], [6.467, 3.867, 3.883], [1.52, 10.892, 10.763], [7.843, 11.228, 5.989], [11.132, 0.859, 5.434], [6.662, 6.52, 9.842], [3.942, 5.854, 4.981], [6.346, 1.891, 1.155], [4.654, 11.522, 7.279], [4.709, 1.507, 4.423], [0.285, 8.584, 9.246], [10.181, 9.22, 6.372], [3.695, 6.288, 7.975], [3.613, 3.861, 2.097], [9.929, 10.591, 3.355], [0.911, 1.69, 2.434], [3.683, 3.388, 8.052], [3.916, 7.101, 2.173], [9.043, 4.425, 0.69], [7.837, 11.28, 0.661], [0.806, 2.722, 11.118], [0.66, 3.369, 8.21], [2.22, 0.092, 4.921], [8.896, 10.285, 8.891], [6.681, 7.049, 3.617], [8.662, 2.635, 5.655], [2.055, 3.182, 5.088], [9.555, 6.35, 9.899], [3.452, 11.285, 1.263], [6.508, 8.643, 6.96], [6.331, 5.027, 1.155], [10.39, 0.73, 11.182], [6.348, 3.419, 10.083], [11.491, 0.15, 8.306], [3.148, 8.966, 7.818], [0.472, 10.746, 1.612], [0.675, 9.209, 4.182], [9.428, 4.449, 3.411], [5.914, 9.118, 0.942], [3.144, 8.303, 10.877], [9.719, 7.587, 3.678], [9.334, 1.773, 2.605], [10.07, 9.287, 0.26], [3.876, 5.003, 10.791], [6.029, 10.742, 3.421], [1.046, 5.679, 9.943], [6.509, 4.53, 7.144], [5.982, 11.076, 10.061]], "Sr": [[3.681, 10.424, 9.605], [5.139, 7.096, 11.615], [8.171, 9.32, 4.607], [4.99, 1.585, 8.963], [7.844, 1.219, 10.596], [1.454, 1.54, 6.722], [7.966, 5.321, 5.219], [7.181, 1.083, 4.312], [11.252, 7.26, 11.152], [8.572, 7.729, 8.122], [10.946, 3.13, 1.15], [2.31, 5.689, 0.877], [1.285, 9.619, 6.552], [4.806, 3.497, 5.78], [7.72, 9.413, 11.001], [2.128, 5.033, 6.535], [8.499, 6.402, 2.1]], "Y": [[4.94, 3.359, 0.266], [1.807, 0.873, 0.382], [10.888, 7.361, 5.509], [0.404, 11.442, 3.743], [2.217, 7.463, 9.135], [11.06, 8.825, 2.432], [5.068, 5.382, 3.106], [10.307, 2.716, 4.418], [8.043, 3.075, 7.652], [9.822, 11.287, 6.859], [4.517, 7.789, 6.498], [5.722, 11.371, 1.245], [2.846, 2.19, 3.448], [8.083, 4.885, 10.562], [2.281, 3.732, 9.781], [4.293, 11.169, 5.122], [6.718, 10.767, 7.84], [11.108, 10.415, 10.02], [11.143, 1.998, 9.54], [7.723, 3.374, 2.15], [10.833, 5.09, 8.591], [9.765, 11.519, 1.411], [2.297, 7.607, 3.908], [5.252, 5.085, 8.866], [5.34, 8.644, 3.015], [2.175, 9.453, 0.798]]}}, "run_times": ["melt and quench on the learned potential PET-MAD-S 1.6 (with VASP's single points, to correct its pressure), 6 runs (97 to 101 atoms): 6,452 to 10,009 s each on 4 vCPUs (AMD EPYC).", "r²SCAN+rVV10 relaxation in VASP, 6 runs (97 to 101 atoms): 410 to 2,840 s each on 16 vCPUs (AMD EPYC).", "r²SCAN response to a field in VASP, 4 runs (97 to 101 atoms): 2,995 to 5,240 s each on 16 vCPUs (AMD EPYC).", "r²SCAN+rVV10 force constants in VASP, 4 runs (97 to 101 atoms): 699 to 1,219 s each on 16 vCPUs (AMD EPYC, Intel Xeon).", "r²SCAN+rVV10 elastic constants in VASP, 6 runs (97 to 101 atoms): 1,110 to 1,908 s each on 16 vCPUs (AMD EPYC).", "HSE06 levels in VASP, 4 runs (97 to 101 atoms): 392 to 813 s each on 16 vCPUs (AMD EPYC, Intel Xeon).", "r²SCAN optical spectrum in VASP, 4 runs (97 to 101 atoms): 1,284 to 1,850 s each on 16 vCPUs (AMD EPYC)."]}